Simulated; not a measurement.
{"formula": "C20H34N2NiO4P2S4", "space_group": "P-1", "property": "orbital make-up of the electronic states", "method": {"name": "r²SCAN+rVV10, with Löwdin's projections of the states", "program": "our DFT code", "known_error": "In our tests on 61 crystals, our DFT code and VASP agreed within 0.05 eV on a centre and 1 point on a share nine times in ten, but another choice of orbitals often changes a share by 10 to 60% of itself, and typically moves a centre by 0.1 eV, or by 0.3 for an early metal's d and 0.7 for a metal's p."}, "notes": ["Our DFT code projects the states on free atoms' orbitals, made orthogonal by Löwdin's method, and our own script averages over energy, so counts and shares are approximate.", "A shell's centre is the mean energy of the middle 80% of its filled states, over all its element's atoms, and its marks are the means around their 10% and 90% points. Its count includes its share of the bonds, so a formally empty shell has one too.", "Energies are from the valence-band top, and states are counted down to −12 eV. A shell may have gaps between its marks, so its centre is a mean and needn't be a level. Weight in a distant band can pull a mark far out, and the centre too.", "The shares of the highest filled and the lowest empty state are means over any states that are degenerate with them. Those within 0.3 eV can differ, since a flatter band nearby can outweigh that state.", "The rest of the states lies in shells that aren't named, such as most elements' outer s, or in no orbital, as between the atoms. Most metals' empty p shells aren't projected on, so their neighbours' counts and shares take in part of that weight.", "The remaining notes are on the crystal's structure and ground state.", "Without a U, the gap in r²SCAN+rVV10 of a compound with moments on an open d shell can be several times too narrow.", "r²SCAN+rVV10 can choose the wrong magnetic order, or give one to a crystal that really has none."], "caution": "Some of these results are doubtful; see the notes after them.", "structure": {"cell": {"a": 8.26, "b": 9.006, "c": 9.567, "alpha": 85.92, "beta": 83.73, "gamma": 71.14}, "sites": [["N", "2i", 0.0719, 0.145, 0.1238], ["H", "2i", 0.0677, 0.4889, 0.7565], ["H", "2i", 0.1357, 0.6621, 0.9172], ["H", "2i", 0.1041, 0.5422, 0.4205], ["H", "2i", 0.1063, 0.8915, 0.6264], ["H", "2i", 0.1585, 0.9496, 0.4512], ["H", "2i", 0.3212, 0.457, 0.3585], ["H", "2i", 0.2207, 0.3272, 0.9173], ["H", "2i", 0.2879, 0.9673, 0.177], ["H", "2i", 0.3109, 0.6653, 0.4944], ["H", "2i", 0.2355, 0.3684, 0.5049], ["H", "2i", 0.3735, 0.123, 0.3404], ["H", "2i", 0.405, 0.7108, 0.6371], ["H", "2i", 0.4606, 0.7701, 0.462], ["H", "2i", 0.413, 0.1743, 0.95], ["H", "2i", 0.3932, 0.4626, 0.7522], ["H", "2i", 0.4154, 0.6878, 0.2085], ["H", "2i", 0.459, 0.437, 0.9248], ["Ni", "1a", 0, 0, 0], ["C", "2i", 0.0242, 0.7051, 0.8578], ["C", "2i", 0.0138, 0.3905, 0.2321], ["C", "2i", 0.1585, 0.3318, 0.3069], ["C", "2i", 0.2107, 0.9049, 0.5512], ["C", "2i", 0.212, 0.0884, 0.1946], ["C", "2i", 0.2057, 0.4308, 0.4039], ["C", "2i", 0.2595, 0.1763, 0.2855], ["C", "2i", 0.3565, 0.7533, 0.5352], ["C", "2i", 0.3512, 0.2649, 0.8731], ["C", "2i", 0.4532, 0.3755, 0.8322], ["P", "2i", 0.2253, 0.076, 0.7566], ["O", "2i", 0.2734, 0.0251, 0.5976], ["O", "2i", 0.3409, 0.1892, 0.7472], ["S", "2i", 0.0233, 0.8076, 0.2017], ["S", "2i", 0.2999, 0.8967, 0.8943]], "relaxed_in": "r²SCAN+rVV10", "starting_structure": "a measured one from the Crystallography Open Database"}, "values": {"filled_shells": {"N 2p": {"electrons_per_atom": 3.4, "centre_eV": -5.32, "lower_mark_eV": -9.6, "upper_mark_eV": -2.3}, "H 1s": {"electrons_per_atom": 0.7, "centre_eV": -6.01, "lower_mark_eV": -10.2, "upper_mark_eV": -3.6}, "Ni 3d": {"electrons_per_atom": 8.4, "centre_eV": -1.99, "lower_mark_eV": -4.1, "upper_mark_eV": -0.7}, "C 2p": {"electrons_per_atom": 2.9, "centre_eV": -5.84, "lower_mark_eV": -9.3, "upper_mark_eV": -2.8}, "P 3p": {"electrons_per_atom": 1.3, "centre_eV": -5.94, "lower_mark_eV": -8.9, "upper_mark_eV": -2.5}, "O 2p": {"electrons_per_atom": 4.4, "centre_eV": -5.34, "lower_mark_eV": -9.0, "upper_mark_eV": -2.7}, "S 3p": {"electrons_per_atom": 4.6, "centre_eV": -2.4, "lower_mark_eV": -5.7, "upper_mark_eV": -0.8}}, "shares_within_0.3_eV_of_the_valence_band_top_percent": {"S 3p": 73, "Ni 3d": 20, "O 2p": 2, "C 2p": 2, "P 3p": 1, "the rest": 2}, "shares_within_0.3_eV_of_the_conduction_band_bottom_percent": {"Ni 3d": 65, "S 3p": 22, "C 2p": 3, "N 2p": 2, "H 1s": 1, "P 3p": 1, "the rest": 6}, "shares_of_the_highest_filled_state_percent": {"S 3p": 73, "Ni 3d": 19, "O 2p": 3, "C 2p": 2, "the rest": 2}, "shares_of_the_lowest_empty_state_percent": {"Ni 3d": 65, "S 3p": 25, "C 2p": 4, "H 1s": 1, "O 2p": 1, "the rest": 4}, "other_spins_edge_below_the_valence_band_top_eV": 0.66, "other_spins_edge_above_the_conduction_band_bottom_eV": 0.52, "top_and_bottom_have_opposite_spins": true}, "ground_state": {"method": "r²SCAN+rVV10", "program": "our DFT code", "energy_above_hull_meV_per_atom": 137, "magnetic_order": "ferromagnetic", "kind_of_order_is_decided_in_this_method": false}, "notes_on_the_results": {"notes": ["What a shell has below the lowest energy that is counted, as in the 2s bands of N, O and F, is left out, so its count can be short. That limit may run through a band here, so the marks and centres of H 1s may depend on it.", "The remaining notes are on the crystal's structure and ground state.", "Its volume ends 9% smaller than in the measured structure from which it began. The calculation leaves out thermal and zero-point expansion.", "The magnetic order is undecided, since the lowest states are too close to rank with confidence. The spins lie 8.3 Å or more apart and hardly couple, so they would be paramagnetic at all but the lowest temperatures.", "The gap depends on the order: in r²SCAN+rVV10 and on the same k-points, another state, with opposed spins and no net moment, has a gap that is 0.08 eV wider."]}, "run_times": {"this_property": ["Our DFT code, r²SCAN+rVV10 single point with density of states (67 atoms, 36 k-points, 294-point k-mesh for the density of states, spin-polarised): 7.8 min on 16 vCPUs (Intel Xeon)."]}}